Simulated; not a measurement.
{"formula": "CoFe2O4", "space_group": "Imma", "property": "relaxed structure and ground state", "method": {"name": "vdW-DF-cx", "program": "VASP 6.6.1", "in_general": "The crystal is relaxed with density functional theory in VASP, a plane-wave PAW code, using vdW-DF-cx, a nonlocal van der Waals functional, with spin. DFT starts from a learned potential's guess (PET-MAD or PET-OMat) where that lies near the starting structure, and from the starting structure too where the guess goes far. A few collinear magnetic orders are tried wherever a moment survives, and the relaxation keeps the starting symmetry unless such an order lowers it. All this is at 0 K, for perfectly ordered crystals, without zero-point energy, spin–orbit coupling or a Hubbard U. VASP gives the energies, forces and stresses, and our own optimiser moves the atoms and the cell, with the stress corrected for the finite cutoff.", "caveats": ["This functional's exchange is a GGA's, which makes a magnetic insulator's gap far too narrow, or closes it. In our test rev-vdW-DF2 gave NiCl₂ 1.0 eV, where HSE06 gave 4.2.", "The ground state's runs didn't search the filling of the open d or f shell, so a state of lower energy, perhaps with a gap, may have been missed.", "The real crystal is a cubic spinel that is mostly inverse, with Co and Fe mixed on the octahedral sites. This is an ordered model of the wholly inverse one, in Imma, whose a and b axes lie at 45° to the cube's."]}, "notes": ["This functional's exchange is a GGA's, which makes a magnetic insulator's gap far too narrow, or closes it. In our test rev-vdW-DF2 gave NiCl₂ 1.0 eV, where HSE06 gave 4.2."], "values": {"volume_Å3_per_atom": 9.77, "density_g_per_cm3": 5.69, "formation_energy_eV_per_atom": -1.242, "band_gap_eV": 0.0, "magnetic_order": "ferrimagnetic", "net_spin_moment_μB_per_formula_unit": 0.36, "largest_atomic_spin_moment_μB": 3.32}, "structure": {"cell": {"a": 5.72, "b": 5.857, "c": 8.169}, "sites": [["Co", "4a", 0, 0, 0], ["Fe", "4c", 0.25, 0.25, 0.25], ["Fe", "4e", 0, 0.25, 0.6291], ["O", "8h", 0, 0.0083, 0.2397], ["O", "8i", 0.226, 0.25, 0.0058]], "relaxed_in": "vdW-DF-cx", "starting_structure": "a guess, made by putting its elements into the structure of NiFe2O4 from the Materials Project", "before_relaxation": {"space_group": "Imma", "cell": {"a": 5.936, "b": 5.939, "c": 8.341}, "sites": [["Co", "4a", 0, 0, 0], ["Fe", "4c", 0.25, 0.25, 0.25], ["Fe", "4e", 0, 0.25, 0.6225], ["O", "8h", 0, 0.0135, 0.2477], ["O", "8i", 0.2404, 0.25, 0.0084]]}}, "notes_on_the_results": {"notes": ["Relaxed CoFe₂O₄: space group Imma, 14 atoms in the primitive cell, 9.77 Å³ per atom, 5.69 g/cm³", "Neighbours: Co has 6 O (4 at 1.95 and 2 at 1.96 Å) [CoO₆ octahedron, angles 83 to 97°]. Fe1 has 6 O (2 at 2.00 and 4 at 2.01 Å) [FeO₆ octahedron, angles 85 to 95°]. Fe2 has 4 O (2 at 1.85 and 2 at 1.92 Å) [FeO₄ tetrahedron]. O1 has 3 Fe (1 at 1.85 and 2 at 2.01 Å) and 1 Co at 1.96 Å. O2 has 2 Fe at 1.92 and 2.00 Å and 2 Co at 1.95 Å. The shortest Fe–Fe distance is 2.86 Å, Co–Fe 2.89 Å and Co–Co 2.93 Å.", "Formation energy: −1.242 eV per atom, from ferromagnetic hcp Co (space group P6_3/mmc), ferromagnetic bcc Fe (space group Im-3m) and O₂ molecules.", "Magnetism: ferrimagnetic, with a net moment of 0.36 μB per formula unit (μ₀M = 0.062 T). Spins are parallel out to 2.86 Å, and opposed in all of the Fe1–Fe2 pairs at 3.41 Å and in none of the Fe2–Fe2 pairs at 3.48 Å. The moments within atomic spheres, whose radii are about 0.4 of each atom's shortest bond and so grow with it, are Co 0.35, Fe1 3.32, Fe2 −3.08 μB.", "This is the lowest state found from 26 collinear starts. On one structure close to the final one, rougher runs with fewer k-points give the states these energies in meV per Fe, by the share of pairs that are opposed: this order (none of Fe1–Fe1 at 2.86 Å and all of Fe1–Fe2 at 3.41 Å), −368; none of Fe1–Fe1 at 2.86 Å and 2/3 of Fe1–Fe2 at 3.41 Å (no moment on Co), −257; half of Fe1–Fe1 at 2.86 Å and 3/4 of Fe1–Fe2 at 3.41 Å (0.1 μB on Co), −252; all of Fe1–Fe1 at 2.86 Å and half of Fe1–Fe2 at 3.41 Å (0.1 μB on Co), −163; parallel (0.2 μB on Co), 0. With each relaxed and with the full k-points, this state lies 71 meV per Fe below parallel spins. The list leaves out further states, from −129 up.", "Band gap (vdW-DF-cx): none, so it is a metal. The density of states at the Fermi level, averaged over about 0.1 eV, is 0.53 per eV per atom. Its spin polarisation is 7%, in favour of the majority spin."]}, "run_times": {"this_calculation": ["The learned potential PET-OMat, first guess at the structure, which DFT may not use (14 atoms): 10 s on 4 vCPUs (Intel Xeon).", "VASP, vdW-DF-cx single point, 27 runs (14 atoms): from 65 s (3×3×3 k-mesh, spin-polarised, light settings) to 55 min (5×5×5 k-mesh, spin-polarised, light settings) on 16 vCPUs, summing to 3.8 h.", "VASP, vdW-DF-cx single point, 7 runs (28 atoms, 64 k-points, spin-polarised, light settings): 6.6 to 29 min each on 32 vCPUs, summing to 80 min.", "The learned potential PET-OMat, finite-difference Hessian to precondition DFT's relaxation, 7 runs (14 atoms): 6 to 13 s each on 4 vCPUs, summing to 65 s.", "VASP, vdW-DF-cx relaxation, 7 runs (14 atoms, spin-polarised): from 14 min (144 k-points, 3 steps) to 67 min (5×5×5 k-mesh, 13 steps) on 16 vCPUs, summing to 4.9 h.", "VASP, vdW-DF-cx single point with band energies (14 atoms, 7×7×7 k-mesh, bands at 153 k-points, spin-polarised): 16 min on 16 vCPUs (AMD EPYC).", "Together these used 186 vCPU-hours."]}}